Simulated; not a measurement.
{"formula": "UNiZn", "space_group": "P-62m", "property": "magnetic ground state among collinear orders", "method": {"name": "r²SCAN", "program": "dft", "known_error": "On compounds of Ce, Yb and the actinides in our tests, it told rightly whether a magnet has a net moment or is an antiferromagnet in 29 of 41, and gave moments to 30 of 43 that have no magnetic order."}, "notes": ["The moments are spins alone, and a site's is that within a sphere whose radius is about 0.4 of its atom's shortest bond.", "A label such as Ni1 counts that element's sites, in the structure's order.", "The values with spin–orbit coupling rest on a further run, with no atom moved and the spins started along c. All the others leave it out.", "A partly filled 5f shell has several states in r²SCAN, and a calculation can end in one that is up to 0.1 eV per atom above the lowest, with another gap and another ranking of the magnetic orders. In our tests, r²SCAN's volumes for metals with moments on uranium ran from 4% too small to 7% too large.", "The moments on uranium are the spins alone, without the orbital moment, which opposes the spin and is usually as large or larger. The real moments on uranium, and their order, may be quite different, and in many such metals they vanish.", "DFT can miss strong correlation in the 5f bands of uranium, so the real states at the Fermi level may be quite different.", "r²SCAN can give a metal moments that are too large, or that the real one lacks, and can choose the wrong order."], "caution": "Some of these results are doubtful; see the notes after them.", "values": {"magnetic_order": "antiferromagnetic", "kind_of_order_is_decided_in_this_method": true, "net_moment_μB_per_formula_unit": 0.0, "site_moments_μB": {"U": [1.95, -1.95, 1.88, -1.88], "Ni1": [0.23, -0.23]}, "with_spin_orbit": {"sizes_of_spin_moments_μB": {"U": 1.68, "Ni": {"from": 0.01, "to": 0.21}}}, "without_it_on_the_same_k_points": {"sizes_of_spin_moments_μB": {"U": 1.91, "Ni": {"from": 0.0, "to": 0.23}}}, "list_of_orders": [{"order": "the ground state's order (spins opposed in 2/3 of the U–U pairs at 3.33 Å, all at 4.14 Å, none at 4.82 Å, all at 6.36 Å and 2/3 at 6.39 Å)", "energy_meV_per_magnetic_atom": -1.3}, {"order": "parallel spins", "energy_meV_per_magnetic_atom": 0}, {"order": "spins opposed in 2/3 of the U–U pairs at 3.33 Å, all at 4.14 Å, 2/3 at 4.82 Å, 1/3 at 6.36 Å and 2/3 at 6.39 Å", "energy_meV_per_magnetic_atom": 1.1}, {"order": "spins opposed in none of the U–U pairs at 3.33 Å, half at 4.14 Å, none at 4.82 Å, half at 6.36 Å and none at 6.39 Å", "energy_meV_per_magnetic_atom": 8.0}]}, "structure": {"cell": {"a": 6.563, "c": 4.076}, "sites": [["U", "3f", 0.4263, 0, 0], ["Ni", "1a", 0, 0, 0], ["Ni", "2d", "1/3", "2/3", 0.5], ["Zn", "3g", 0.7719, 0, 0.5]], "relaxed_in": "r²SCAN", "starting_structure": "a calculated one from the Open Quantum Materials Database"}, "ground_state": {"method": "r²SCAN", "program": "dft", "energy_above_hull_meV_per_atom": 46}, "notes_on_the_results": {"notes": ["By their coarse meshes of k-points, the list's energies can be several meV off.", "Spins are opposed in 2/3 of the U–U pairs at 3.39 Å and in all at 4.08 Å.", "This is the lowest state found from 11 collinear starts. The list's distances and energies, per U, are from rougher runs with fewer k-points, on the structure relaxed from parallel spins. With the two compared states relaxed and with the full k-points, this state lies 11.4 meV per U below parallel spins. The list leaves out further states, from +11.9 up.", "In its magnetic order, a distortion shifts atoms by up to 0.01 Å, which is averaged out in the structure that is given.", "Spin–orbit coupling takes the ground state's density of states at the Fermi level from 0.63 to 0.76 per eV per atom."]}}